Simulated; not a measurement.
{"formula": "ScVSbO6", "space_group": "C2/c", "property": "electric field gradients and quadrupole couplings", "method": {"name": "r²SCAN+U (U = 1 eV on V)", "program": "dft", "known_error": "In our tests on 74 crystals, none a known magnet or with a U, 83 quadrupole couplings lay typically 10% from the measured ones, but small ones can be far off, and in four salts with nearly degenerate d orbitals Fe's Mössbauer splittings were mostly 1.6 to 3 times too large."}, "notes": ["The gradients are for atoms at rest. Vzz is the tensor's principal value of largest size. A coupling is the size of eQVzz/h, for the isotope's tabulated quadrupole moment Q (Stone, IAEA, INDC(NDS)-0833, 2021). A site's number counts its element's sites in the structure's order.", "Spin–orbit coupling is left out, which can move the gradients at and beside Sb. In our tests it moved some heavy elements' by next to nothing, and Bi's in Bi₂Se₃ by over half.", "The gradients are those of the magnetic state, whose order, uneven filling of the orbitals or slight distortion can give a site a gradient or an asymmetry that the structure's symmetry forbids. Where it makes a site's atoms differ, the largest is given. An NQR line leaves out the hyperfine field of that order, which would split it.", "The remaining notes are on the crystal's structure and ground state.", "r²SCAN+U can choose the wrong magnetic order, or give one to a crystal that really has none.", "A U can give moments to a compound with one d electron that really has none, as it does the metal SrVO₃, and VO₂, whose ions really pair.", "With a U, an order of the d orbitals can distort a crystal far more than it really does."], "caution": "Some of these results are doubtful; see the notes after them.", "structure": {"cell": {"a": 5.007, "b": 8.902, "c": 9.111, "beta": 90.72}, "sites": [["Sc", "4a", 0, 0, 0], ["V", "4e", 0, 0.3375, 0.25], ["Sb", "4e", 0, 0.664, 0.25], ["O", "8f", 0.1491, 0.4955, 0.1336], ["O", "8f", 0.1692, 0.1719, 0.1328], ["O", "8f", 0.184, 0.1754, 0.6352]], "relaxed_in": "r²SCAN+U (U = 1 eV on V)", "starting_structure": "a calculated one from the Alexandria database"}, "values": {"sites": {"Sc": {"Vzz_1e21_V_per_m2": 2.1, "asymmetry": 0.89, "isotope": "45Sc", "quadrupole_coupling_size_MHz": 11.2, "highest_NQR_line_MHz": 2.2}, "V": {"Vzz_1e21_V_per_m2": 7.37, "asymmetry": 0.13, "isotope": "51V", "quadrupole_coupling_size_MHz": 9.26, "highest_NQR_line_MHz": 1.98}, "Sb": {"Vzz_1e21_V_per_m2": -7.32, "asymmetry": 0.71, "Vzz_axis": "towards a neighbouring O", "isotope": "121Sb", "quadrupole_coupling_size_MHz": 96.2, "highest_NQR_line_MHz": 26.7}, "O1": {"Vzz_1e21_V_per_m2": 5.56, "asymmetry": 0.99, "isotope": "17O", "quadrupole_coupling_size_MHz": 3.44, "highest_NQR_line_MHz": 0.912}, "O2": {"Vzz_1e21_V_per_m2": -8.07, "asymmetry": 0.87, "isotope": "17O", "quadrupole_coupling_size_MHz": 4.99, "highest_NQR_line_MHz": 1.35}, "O3": {"Vzz_1e21_V_per_m2": 5.9, "asymmetry": 0.91, "isotope": "17O", "quadrupole_coupling_size_MHz": 3.65, "highest_NQR_line_MHz": 0.979}}}, "ground_state": {"method": "r²SCAN+U", "program": "dft", "energy_above_hull_meV_per_atom": 71, "magnetic_order": "ferromagnetic", "kind_of_order_is_decided_in_this_method": false}, "notes_on_the_results": {"notes": ["By Löwdin's projections, Sb's p orbital along the axis of Vzz holds 0.59 electrons, and the two across it 0.59 each on average. These counts move charge from anions to cations, so they compare only between sites with like neighbours, and to about 0.03 electron. In our tests an imbalance of under 0.2 electron followed the gradient poorly.", "Where the asymmetry is near 1, Vzz's sign and axis say little.", "The remaining notes are on the crystal's structure and ground state.", "The crystal's relaxation began in space group P-31c with 18 atoms in the primitive cell, and didn't keep that symmetry.", "The magnetic order is undecided, since the lowest states are too close to rank with confidence.", "The gap depends on the order: in r²SCAN+U and on the same k-points, another state, with opposed spins and no net moment, has a gap that is 0.16 eV wider.", "The electrons with a U may settle in several states, and this is the lowest that a search found in this cell."]}, "run_times": {"this_property": ["r²SCAN+U single point with electric field gradients (18 atoms, 240 k-points, spin-polarised): 27 s on 16 vCPUs (AMD EPYC).", "r²SCAN+U single point (18 atoms, 240 k-points, spin-polarised): 26 s on 16 vCPUs (AMD EPYC).", "Together these used 14 vCPU-minutes."]}}